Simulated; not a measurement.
{"formula": "MnIn2PaO6", "space_group": "R3", "property": "magnetic ordering temperature, exchange couplings and magnons", "method": {"name": "r²SCAN linear response, with a classical Monte Carlo", "program": "The DFT code and UppASD 6.0.2", "known_error": "For each of ten metals of 3d elements in our tests, it gave too high an ordering temperature, by a factor of up to two, and for SrFeO₃ by four."}, "notes": ["These values belong to the calculated collinear order, which may well not be the real one, and another order would have others.", "The spins are turned slightly, with all the electrons free to relax, and the energy is mapped on E = −Σ J e·e over pairs of unit vectors, so a positive J favours parallel spins.", "The response is on a k-mesh of 729 points, with 112 empty bands and a smearing of 0.1 eV.", "The response leaves out the U with which the crystal was relaxed.", "The Curie–Weiss temperature is much rougher than an ordering temperature, and can have the wrong sign where couplings compete.", "The remaining notes are on the crystal's structure and ground state.", "Few compounds of Pa have been made, so a missing competing phase is likelier than usual.", "A partly filled 5f shell has several states in r²SCAN, and a calculation can end in one that is up to 0.1 eV per atom above the lowest, with another gap and another ranking of the magnetic orders.", "r²SCAN puts the filled 5f levels of protactinium too high and the empty ones too low, which can close a gap, and then makes its magnetic order unreliable.", "r²SCAN+U can choose the wrong magnetic order, or give one to a crystal that really has none."], "caution": "Some of these results are doubtful; see the notes after them.", "structure": {"cell": {"a": 5.632, "c": 14.742}, "sites": [["Mn", "3a", 0, 0, 0], ["In", "3a", 0, 0, 0.2159], ["In", "3a", 0, 0, 0.7149], ["Pa", "3a", 0, 0, 0.4992], ["O", "9b", -0.0056, 0.7007, 0.6084], ["O", "9b", -0.0169, 0.2846, 0.1086]], "relaxed_in": "r²SCAN+U (U = 1.7 eV on Mn)", "starting_structure": "a calculated one from the Alexandria database"}, "values": {"curie_temperature_K": null}, "ground_state": {"method": "r²SCAN+U", "program": "dft", "energy_above_hull_meV_per_atom": 192, "magnetic_order": "ferromagnetic", "kind_of_order_is_decided_in_this_method": false}, "notes_on_the_results": {"notes": ["Because of the f moments of Pa, none of the figures below is given as a value.", "An oxide or a halide without a gap is often a false metal, whose couplings can be far from the real crystal's.", "In this calculation it is a metal. Its spins are Mn 5.82 μB, with what they induce around them. The moment on Pa (0.67 μB) counts as induced, and not as a spin. Spin–orbit coupling is left out, and the functional describes the f moments of Pa badly, so what follows may be far from the truth.", "The chief couplings in meV, each with the first atom's number of such neighbours: Mn–Mn +0.49 (6 at 5.63 Å), +0.23 (6 at 5.89 Å), +0.22 (6 at 8.15 Å).", "All of one atom's couplings add up to: Mn +5.48 meV. The model fades them out between 7 and 14 Å, and each sum is of the faded ones, though the chief couplings are given whole.", "In the model this order is stable against every small turn, so no spiral, canting or other order lies lower.", "In a classical Monte Carlo (UppASD) it orders at 18 K, against 21 K in mean field. The Curie–Weiss temperature is +21 K.", "Magnons, by UppASD's linear spin-wave theory without anisotropy: their band is 2.5 meV wide, and the stiffness D of ħω = Dq² is 12 meV Å², the geometric mean of three principal values that run from 11 to 13. That is an exchange stiffness A of 0.21 pJ/m. The higher magnons would be broadened by the electrons' spin flips.", "The remaining notes are on the crystal's structure and ground state.", "The ground state's moments on protactinium are the spins alone, without the orbital moments that spin–orbit coupling brings. The real moments on protactinium, and their order, may be quite different, or they may vanish.", "The magnetic order is undecided, since the lowest states are too close to rank with confidence.", "The crystal comes out as a metal with its U, which suits insulators: a U favours moments, and an order of charges or orbitals that would open a gap can be missed."]}, "run_times": {"this_property": ["r²SCAN single point (10 atoms, 5×5×5 k-mesh, spin-polarised, light settings): 47 s on 4 vCPUs (Intel Xeon).", "r²SCAN single point with exchange couplings (10 atoms, 9×9×9 k-mesh, spin-polarised): 22 min on 16 vCPUs (Intel Xeon).", "UppASD, classical Heisenberg Monte Carlo temperature scan with the model's ground state and spin waves (1 spin and 42 couplings per cell, supercells of some thousands of spins): 21 s on 16 vCPUs (AMD EPYC).", "Together these used 5.9 vCPU-hours."]}}